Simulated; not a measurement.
{"formula": "MgGaAlTe4", "space_group": "I-4", "property": "second-order optical susceptibility", "method": {"name": "r²SCAN perturbation theory to third order, for the electrons at low frequency with the ions held, on the structure from r²SCAN+rVV10", "program": "The DFT code, with our own scripts for the figures over directions", "known_error": "In our tests on 17 crystals with gaps over 1.5 eV in r²SCAN, a main entry was typically 15% from the one measured with infrared light and at worst 3 times it, in NaNO₂, and small entries were far rougher."}, "notes": ["The response has local fields but no excitons, and keeps r²SCAN's own gap, which is about 1.7 eV on its k-mesh, though a mesh can miss the band edges.", "d is half of χ⁽²⁾, in Voigt's notation with x, y and z along a, b and c. Symmetry, and Kleinman's at low frequency, gives the entries that aren't listed, and all change sign in the inverted crystal.", "A powder's d is Kurtz and Perry's root mean square over orientations, which ignores phase matching. The largest d is a size, without its sign.", "Miller's ratio is the powder's d over the cube of the mean linear susceptibility.", "The values leave out spin–orbit coupling.", "The remaining notes are on the crystal's structure and ground state.", "The gap in r²SCAN+rVV10 is typically 20 to 30% too narrow, by our tests.", "With spin–orbit coupling a gap in r²SCAN+rVV10 is usually too narrow, so it needn't be nearer the real one than the gap without."], "structure": {"cell": {"a": 6.186, "c": 11.712}, "sites": [["Mg", "2a", 0, 0, 0], ["Ga", "2b", 0, 0, 0.5], ["Al", "2c", 0, 0.5, 0.25], ["Te", "8g", 0.2284, 0.2477, 0.637]], "relaxed_in": "r²SCAN+rVV10", "starting_structure": "a calculated one, made by putting other elements into a structure from the Materials Project or the Crystallography Open Database and relaxing it with the learned potential PET-OMat"}, "values": {"powder_d_pm_per_V": 43.9, "largest_d_with_pump_and_harmonic_polarised_alike_pm_per_V": 59.9, "light_polarised_for_that_d": "at θ = 55° from z and φ = −39° from x", "d_pm_per_V": {"d14": 50.9, "d31": -9.94}, "refractive_indices_for_light_polarised": {"across c": 2.642, "along c": 2.699}, "miller_ratio_pm_per_V": 0.195}, "ground_state": {"method": "r²SCAN+rVV10", "program": "dft", "energy_above_hull_meV_per_atom": 0, "magnetic_order": "none"}, "run_times": {"this_property": ["r²SCAN DFPT Raman tensors and χ⁽²⁾ with their ground state (7 atoms, 4×4×4 k-mesh, 7×7×7 k-mesh for the density and further k-points of its own for the field's response): 2.8 min on 16 vCPUs (AMD EPYC)."]}}